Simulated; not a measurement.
{"formula": "TiFeRuGe", "space_group": "F-43m", "property": "Pockels effect", "method": {"name": "r²SCAN perturbation theory for χ⁽²⁾, the Raman tensors, the Born charges and the vibrations at Γ, in a clamped cell at 0 K and at low optical frequency", "program": "The DFT code, with our own scripts for combining those by Veithen, Gonze and Ghosez's formula", "known_error": "The error of these figures isn't known, since our tests against measurement counted no such run."}, "notes": ["A direction in square brackets is a lattice vector's.", "The remaining notes are on the crystal's structure and ground state.", "r²SCAN puts the magnetic metals Cr, Fe and Co too low in energy beside many of their compounds, so one that has been made can seem unstable, most of all where that element is among its competing phases.", "In an intermetallic compound, boride, carbide or silicide of a transition metal, the gap in r²SCAN can be too wide as well as too narrow."], "caution": "Some of these results are doubtful; see the notes after them.", "structure": {"cell": {"a": 5.907}, "sites": [["Ti", "4a", 0, 0, 0], ["Fe", "4c", 0.25, 0.25, 0.25], ["Ru", "4d", 0.75, 0.75, 0.75], ["Ge", "4b", 0.5, 0.5, 0.5]], "relaxed_in": "r²SCAN", "starting_structure": "a calculated one from the Open Quantum Materials Database"}, "values": {"largest_r_pm_per_V": null, "largest_n3r_pm_per_V": null, "largest_n3r_over_the_permittivity_along_the_field_pm_per_V": null}, "ground_state": {"method": "r²SCAN", "program": "dft", "energy_above_hull_meV_per_atom": 84, "magnetic_order": "none"}, "notes_on_the_results": {"notes": ["This run failed a check, so its figures are only in these notes, as calculated, and aren't given as values. In r²SCAN the least direct gap is only 0.45 eV, under our limit of 0.7 eV, below which a response of third order depends strongly on the gap, and may not be converged.", "The electrons' response keeps r²SCAN's own gap, which is about 0.4 eV on its k-mesh, though a mesh can miss the band edges. The cell is clamped, as above its acoustic resonances, so the part that a piezoelectric strain adds is left out.", "r in pm/V, with its electrons' and its ions' parts in brackets, and x, y and z along a, b and c: r₄₁ = −0.84 (−0.62, −0.21), and symmetry gives the rest.", "The largest coefficient for any polarisation of the light and direction of the field is 0.97 pm/V, for light polarised along [111] and a field along [111]. The clamped permittivity along that field is 55.0.", "Of that coefficient, taken as positive, the electrons give +0.72 pm/V and the ions +0.25. The ions' largest parts come from the vibrations at 267 cm⁻¹ (+0.44 pm/V, with its kinetic energy 60% on Ti and 39% on Fe) and 273 cm⁻¹ (−0.24 pm/V, with 48% on Ru, 31% on Fe and 20% on Ti).", "The electrons' refractive index n at low frequency is 5.401. A field E changes the refractive index n by −n³rE/2.", "The product n³r reaches 152 pm/V, for about the same light and field as r.", "The ratio of n³r to the clamped permittivity along the field reaches 2.77 pm/V, for about the same light and field as r."]}, "run_times": {"this_property": ["r²SCAN DFPT Raman tensors and χ⁽²⁾ with their ground state (4 atoms, 6×6×6 k-mesh, 10×10×10 k-mesh for the density and further k-points of its own for the field's response): 46 s on 16 vCPUs (AMD EPYC).", "r²SCAN DFPT Γ-point phonons, permittivity and Born charges with their ground state (4 atoms, 9×9×9 k-mesh, 14×14×14 k-mesh for the density and further k-points of its own for the field's response): 50 s on 4 vCPUs (Intel Xeon).", "Together these used 16 vCPU-minutes."]}}